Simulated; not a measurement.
{"formula": "Rb3Mn2Cl7", "space_group": "I4/mmm", "property": "band gap and magnetic moments under pressure", "method": {"name": "r²SCAN+U+rVV10 (U = 1.7 eV on Mn), from cells of slightly less and more volume with the shape and atoms relaxed, at 0 K", "program": "dft", "known_error": "In our tests of r²SCAN on nine mostly stiff crystals without moments, the gap's dE/d ln V was on average 1.0 eV from the measured one and its dE/dP 7 meV per GPa, though a soft crystal's error per GPa can be many times that, and those tests say nothing of a magnet's slopes."}, "notes": ["The remaining notes are on the crystal's structure and ground state.", "In our tests on five chlorides and bromides, the gap in r²SCAN with a U was up to 1.5 eV too narrow.", "r²SCAN+U+rVV10 can choose the wrong magnetic order, or give one to a crystal that really has none."], "caution": "Some of these results are doubtful; see the notes after them.", "structure": {"cell": {"a": 5.03, "c": 26.048}, "sites": [["Rb", "2a", 0, 0, 0], ["Rb", "4e", 0, 0, 0.1815], ["Mn", "4e", 0, 0, 0.4015], ["Cl", "2b", 0, 0, 0.5], ["Cl", "4e", 0, 0, 0.3057], ["Cl", "8g", 0, 0.5, 0.0947]], "relaxed_in": "r²SCAN+U+rVV10 (U = 1.7 eV on Mn)", "starting_structure": "a calculated one from the Materials Project"}, "values": {"gap_slope_with_pressure_meV_per_GPa": null, "gap_slope_with_log_volume_eV": null, "least_direct_gap_slope_with_log_volume_eV": null, "log_moment_slope_with_log_volume": 0.09, "hydrostatic_bulk_modulus_GPa": 29.0}, "ground_state": {"method": "r²SCAN+U+rVV10", "program": "dft", "energy_above_hull_meV_per_atom": 0, "band_gap_eV": 4.72, "magnetic_order": "antiferromagnetic"}, "notes_on_the_results": {"notes": ["With 2% less and more volume (steps of 0.02 in ln V), and the shape and atoms relaxed, in the same magnetic order, the pressure changes by +0.61 and −0.55 GPa, which is a bulk modulus of 29.0 GPa. Each 1% of volume changes a by 0.33% and c by 0.33%.", "The r²SCAN+U+rVV10 gap changes by −7 meV when squeezed and by −45 meV when stretched. Those make no single slope. The squeezed side alone gives a dE/d ln V of 0.35 eV and the stretched side −2.27, and neither counts as a result.", "The least direct gap changes by −31 meV when squeezed and by +8 meV when stretched. Those make no single slope. The squeezed side alone gives a dE/d ln V of 1.53 eV and the stretched side 0.38, and neither counts as a result.", "The integral of the spin density's size, which is 0.81 μB per atom, changes by −0.18% when squeezed and by +0.17% when stretched, so d ln m/d ln V is 0.09.", "The remaining notes are on the crystal's structure and ground state.", "Learned potentials relaxed some other structures of this formula and put them higher, and DFT didn't calculate them, so one may still be lower."]}, "run_times": {"this_property": ["r²SCAN+U+rVV10 relaxation in a fixed cell, 6 runs (24 atoms, 64 k-points, spin-polarised): from 29 s (2 steps) to 2.1 min (4 steps) on 16 vCPUs, summing to 6.6 min.", "r²SCAN+U+rVV10 single point with band energies, 3 runs (24 atoms, 64 k-points, spin-polarised): from 24 s (bands at 21 k-points) to 93 s (bands at 28 k-points) on 16 vCPUs (AMD EPYC), summing to 2.4 min.", "Together these used 2.4 vCPU-hours."]}}